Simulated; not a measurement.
{"formula": "ScAsSe", "space_group": "Pnma", "property": "surface energy and band edges", "of": {"face": "(0 0 1)", "terminations": ["As, with As at 0.75 Å beneath it as cut", "Se, with Sc at 0.09 Å beneath it as cut"]}, "method": {"name": "r²SCAN on a slab", "program": "dft"}, "notes": ["The cut breaks 15.5 Sc–As (2.84 to 2.90 Å) and 7.8 Sc–Se (3.10 Å) bonds per nm², besides 7.8 As–Se (3.06 Å) contacts, for the two new faces together.", "The slab's two sides differ, so its energy and stress are their means, and any pair of numbers is in the order of the terminations.", "The slab is bare and stoichiometric. A learned potential (PET-OMat) chose its cut."], "caution": "Some of these results are doubtful; see the notes after them.", "structure": {"cell": {"a": 6.941, "b": 3.717, "c": 9.21}, "sites": [["Sc", "4c", 0.2229, 0.25, 0.164], ["As", "4c", 0.1069, 0.25, 0.4592], ["Se", "4c", 0.076, 0.25, 0.8462]], "relaxed_in": "r²SCAN", "starting_structure": "a calculated one from the Alexandria database", "slab": {"atoms": 36, "thickness_A": 27.6, "surface_cell": {"a": 3.72, "b": 6.94, "gamma": 90.0}}}, "values": {"mean_surface_energy_J_per_m2": null, "ionisation_energy_eV": null, "electron_affinity_eV": null}, "ground_state": {"method": "r²SCAN", "program": "dft", "energy_above_hull_meV_per_atom": 87, "magnetic_order": "none"}, "notes_on_the_results": {"notes": ["As cut, the slab seems to have an electric field inside, from a polar cut or from charge that passes between its sides, and it wasn't relaxed. Another termination of this face needn't have one. Such a field tilts a slab's levels, and makes its energy depend on its thickness. So its figures are unreliable, and none is given as a value.", "The remaining notes are on the crystal's structure and ground state.", "Another structure of this formula, one built by analogy in space group P4/nmm, lies 24 meV per atom below the crystal.", "In r²SCAN, a gap as narrow as this crystal's is often half the real one, or less."], "on_the_method": {"known_error": "None applies, since it gives no value."}}, "run_times": {"this_property": ["The learned potential PET-OMat, first guess at the structure, which DFT may not use (12 atoms): 8 s on 4 vCPUs (Intel Xeon).", "The learned potential PET-OMat, screening and relaxations of candidate slabs, 3 runs (at most 128 atoms): from 35 s (1 face) to 3.6 min (14 faces) on 16 vCPUs, summing to 5.5 min.", "r²SCAN single point, 10 runs: from 10 s (24 atoms, 24 k-points, cell with vacuum) to 4.1 min (72 atoms, 32 k-points, cell with vacuum) on 16 vCPUs, summing to 17 min.", "r²SCAN single point, 5 runs: from 18 s (12 atoms, 160 k-points) to 65 s (24 atoms, 40 k-points, cell with vacuum) on 4 vCPUs (Intel Xeon), summing to 2.7 min.", "r²SCAN relaxation in a fixed cell, 5 runs (cell with vacuum): from 28 s (24 atoms, 24 k-points, 7 steps) to 5.5 min (72 atoms, 6 k-points, 16 steps) on 16 vCPUs, summing to 11 min.", "r²SCAN single point with band energies (36 atoms, 40 k-points, bands at 26 k-points, cell with vacuum): 58 s on 16 vCPUs (AMD EPYC).", "r²SCAN single point with band energies, 2 runs (12 atoms, bands at 1 k-point): 16 s (72 k-points) and 18 s (108 k-points) on 4 vCPUs (Intel Xeon).", "HSE06 single point with band energies (12 atoms, 72 k-points, bands at 5 k-points): 35 s on 16 vCPUs (AMD EPYC).", "HSE06 single point with band energies (12 atoms, 72 k-points, bands at 1 k-point): 38 s on 16 vCPUs (AMD EPYC).", "HSE06 single point (24 atoms, 15 k-points, cell with vacuum): 60 s on 16 vCPUs (AMD EPYC).", "Together these used 10 vCPU-hours.", "These runs were for 5 cuts of its faces together."]}}